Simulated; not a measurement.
{"formula": "Sr3Pt2Sn4", "space_group": "C2/m", "property": "relaxed structure and formation energy", "method": {"name": "r²SCAN", "program": "our DFT code", "known_error": "On alloys and other crystals with few anions or none in our tests, it missed measured formation enthalpies by 0.05 eV per atom and volumes by 1.5% on average. Its competing phases and elements may have used any of our builds. Put on one zero, their energies agreed within 0.13 meV per atom in nine of ten, but about one magnetic run in fifty ended in another state."}, "notes": ["DFT took every step of the relaxation. No distortion of lower symmetry was looked for, except any that an order of spins or orbitals brings, so the crystal may be unstable against one.", "The values with spin–orbit coupling rest on a further run, with no atom moved. All the others leave it out. In our tests on six compounds, our DFT code and VASP differed by 0.01 eV per atom on average in the coupling's effect on the formation energy.", "The hull is built from a list of measured and predicted phases of these elements, in the same method. Most of those were relaxed by a learned potential and then loosely by DFT, which in a few left the potential's cell as it was.", "In our tests the cohesive energies of 22 transition metals missed by 0.4 eV per atom on average, and a compound carries its elements' errors in proportion.", "The states at the Fermi level are averaged over about 0.1 eV.", "A label such as Sr1 counts that element's sites, in the structure's order.", "The formation energy is relative to fcc Sr (ferromagnetic in r²SCAN, unlike the real metal; the moments lower that metal by about 8 meV per Sr atom), fcc Pt and grey Sn.", "r²SCAN puts grey tin, the reference for Sn, about 0.1 eV per atom too far below white tin, the metal (against the real difference in Mehl et al., arXiv:2010.07168). So a metal's formation energy can be about 0.1 eV too high for each Sn atom, as our fit to measured intermetallics also finds, with a wide scatter. That changes its energy above the hull only where elemental Sn is a competing phase."], "caution": "Some of these results are doubtful; see the notes after them.", "structure": {"cell": {"a": 11.646, "b": 4.748, "c": 9.403, "beta": 110.86}, "sites": [["Sr", "2a", 0, 0, 0], ["Sr", "4i", 0.3209, 0, 0.3724], ["Pt", "4i", 0.4016, 0, 0.7294], ["Sn", "4i", 0.0216, 0, 0.3477], ["Sn", "4i", 0.2587, 0, 0.9001]], "relaxed_in": "r²SCAN", "before_relaxation": {"source": "a calculated one from the Alexandria database", "space_group": "C2/m", "cell": {"a": 11.677, "b": 4.793, "c": 9.449, "beta": 111.29}, "sites": [["Sr", "2a", 0, 0, 0], ["Sr", "4i", 0.3199, 0, 0.372], ["Pt", "4i", 0.4034, 0, 0.7299], ["Sn", "4i", 0.0207, 0, 0.3477], ["Sn", "4i", 0.2606, 0, 0.9022]]}}, "values": {"formation_energy_eV_per_atom": -0.808, "energy_above_hull_meV_per_atom": 39, "cohesive_energy_eV_per_atom": 4.12, "band_gap_eV": 0.0, "states_at_fermi_level_per_eV_per_atom": 0.25, "unenhanced_sommerfeld_coefficient_mJ_per_K2_per_mol_of_atoms": 0.59, "density_g_per_cm3": 7.71, "volume_Å3_per_atom": 26.99, "magnetic_order": "none", "formation_energy_with_spin_orbit_eV_per_atom": -0.79, "band_gap_with_spin_orbit_eV": 0.0, "states_at_fermi_level_with_spin_orbit_per_eV_per_atom": 0.25, "dimensions_of_bonding": 3, "is_polar": false, "nearest_neighbours_Å": {"Pt–Sn": 2.69, "Sr–Pt": 3.15, "Sr–Sn": 3.19}, "neighbours": {"Sr1": "8 Sn (2 at 3.19, 2 at 3.46 and 4 at 3.54 Å) and 4 Pt at 3.37 Å", "Sr2": "4 Pt (1 at 3.15, 2 at 3.39 and 1 at 3.68 Å) and 7 Sn at 3.37 to 3.53 Å [1 more Sn at 4.24 Å]", "Pt": "3 Sn (1 at 2.69 and 2 at 2.72 Å) and 6 Sr at 3.15 to 3.68 Å", "Sn1": "2 Pt at 2.72 Å (121° apart), 2 Sn at 3.08 and 3.27 Å and 6 Sr at 3.19 to 3.53 Å", "Sn2": "1 Pt at 2.69 Å, 3 Sn (2 at 3.08 and 1 at 3.27 Å) and 5 Sr (2 at 3.37, 1 at 3.46 and 2 at 3.54 Å) [1 more Sr at 4.24 Å]"}, "lowest_mixture_of_other_formulas": [{"formula": "SrPtSn2", "space_group": "Cmcm", "share_of_atoms": 0.444, "formation_energy_eV_per_atom": -0.806, "structure_is_by_analogy": true}, {"formula": "SrPtSn", "space_group": "Pnma", "share_of_atoms": 0.333, "formation_energy_eV_per_atom": -0.934, "structure_is_from": "the Materials Project"}, {"formula": "SrSn", "space_group": "Cmcm", "share_of_atoms": 0.222, "formation_energy_eV_per_atom": -0.795, "structure_is_from": "the Materials Project"}], "energy_above_that_mixture_meV_per_atom": 39}, "notes_on_the_results": {"notes": ["Started from a learned potential's guess instead, DFT relaxes the crystal into another form, which isn't clearly lower.", "Another structure of this formula, one from Alexandria in space group C2/m too but with its atoms arranged differently, lies 14 meV per atom below the crystal. That structure has a formation energy of −0.822 eV per atom and 27.8 Å³ per atom, and is listed with 9 atoms in its primitive cell. On its own mesh of k-points, that structure's gap is zero in r²SCAN.", "No moments survive from a start with parallel spins.", "Its electrons could fill whole bands, but these overlap the next by at least 0.90 eV."]}, "run_times": {"relaxation_and_ground_state": ["The learned potential PET-MAD, first guess at the structure, which DFT may not use (9 atoms): 13 s on 4 vCPUs (Intel Xeon).", "Our DFT code, r²SCAN single point, 4 runs (9 atoms): from 13 s (144 k-points, light settings) to 20 s (50 k-points, spin-polarised) on 4 vCPUs, summing to 69 s.", "Our DFT code, r²SCAN single point, 4 runs (9 atoms): from 7 s (144 k-points, spin-polarised, light settings) to 12 s (450 k-points) on 16 vCPUs (AMD EPYC), summing to 38 s.", "Our DFT code, r²SCAN relaxation, 4 runs (9 atoms): from 6 s (72 k-points, 4 steps) to 18 s (384 k-points, 5 steps) on 16 vCPUs (AMD EPYC), summing to 48 s.", "Our DFT code, r²SCAN single point with band energies (9 atoms, 240 k-points, bands at 282 k-points): 16 s on 16 vCPUs (AMD EPYC).", "Our DFT code, r²SCAN single point with density of states (9 atoms, 100 k-points, 800-point k-mesh for the density of states): 10 s on 16 vCPUs (AMD EPYC).", "Our DFT code, r²SCAN+SOC single point with density of states (9 atoms, 100 k-points, 800-point k-mesh for the density of states): 29 s on 16 vCPUs (AMD EPYC).", "Together these used 43 vCPU-minutes."]}}